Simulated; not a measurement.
{"film": "amorphous In–Ga–Zn oxide (In:Ga:Zn = 2:1:2)", "defect": "one added H", "method": "Plane-wave PAW DFT in VASP 6.6.1, with the potentials In_d, Ga_d_GW, Zn, O and H, at 450 eV, in a periodic amorphous cell of about 72 metal atoms, made self-consistent at the one k-point (¼, ¼, ¼). Each run begins with a rough one in PBEsol, which in a charged cell gives a BRMIX warning, as it starts from neutral atoms. Every run is a single point at a structure that r²SCAN relaxed in our DFT code, in a cell that a learned potential had quenched. A defect's structure is a minimum from a search about one site. It needn't be the lowest there, nor its charge the stable one. The cell has one defect for about 100 O, and a uniform background cancels any charge. Its O are matched to the perfect film's by the least movement, which also names any vacant site, and a distance from the defect is from the nearest of that site and its H. r²SCAN and LAK are meta-GGAs, and HSE06 is a screened hybrid. A quadrupole coupling, as NMR sees it, is C_Q = eQV_zz/h, where V_zz is the largest principal value in size of the electric field gradient at the nucleus, with the atoms at rest and no spin. η is that tensor's asymmetry, from 0 to 1, and near 1 the sign of C_Q means little. Q is 2.85783 for ²H, −25.58 for ¹⁷O, 772 for ¹¹⁵In, 107 for ⁷¹Ga and 122 for ⁶⁷Zn, in mb (Pyykkö, Mol. Phys. 116, 1328, 2018), the last good to 8%. The cores are frozen, so their polarisation is left out. The atoms described are any H, any hydroxyl's O, the nearest metal to any H on metal and, where electrons are trapped, the nearby metal or pair of metals whose spheres gain most s electrons in r²SCAN. Beside an H, those must also match the metals that hold the electrons in our DFT code. If that leaves no O or no metal, the most changed one is added, which is that within 4 Å whose 1s level the defect moves most, up or down. In, Ga and Zn count as bonded to O within 2.65, 2.35 and 2.5 Å, and to H within 2.45, 2.2 and 2.25, and H to O within 1.3.", "film's_making": "The film is modelled by 7 cubic, periodic and stoichiometric cells of 161 atoms, with no surface and no hydrogen of their own. A learned potential cooled each from a melt, at 10 K/ps from 1,900 to 700 K, at no pressure. 1 more of this film's cells was dropped for beginning to crystallise. r²SCAN relaxed the cells to zero pressure, though a cube keeps a shear stress of about 1 GPa, and aged them: it put a vacancy (neutral, and +2) or a proton at each O, or a hydride beside each metal atom, relaxed, undid that and relaxed again, and kept any form that was over 0.04 eV lower with no O–O or metal–metal bond. A wider search can still find lower ones. A sputtered or ALD film isn't made so, and its structure may differ.", "known_errors": "Against PySCF's r²SCAN with all electrons in 11 small molecules, the gradients at In, Ga and Zn were on average 10 to 12% too small with the usual potentials, and 2 to 4% with semicore ones, which free the next s and p shells. With either they were about 4% too small at O, and 3% too large at H. In four cells of amorphous InGaZnO₄, semicore potentials raised In's by 10%, Ga's by 9% and Zn's by 4%. No value here is corrected for that. In five defects' cells with the usual potentials, a cutoff of 600 eV or four k-points moved an element's in r²SCAN by under 1% on average. No larger cell was tried, and no second code has repeated a film.", "lab_check": "Against seven measured couplings of Zn, Ga and O in crystalline oxides and hydroxides, r²SCAN's median miss was 20%, which misses our bar of 15%, LAK's 20% and HSE06's 18%. r²SCAN's were 20 to 26% too small at three Ga, 43% at the one Zn, and up to 17% too large at three O. With semicore potentials, which we tried afterwards, its median miss was 18%. We found none at In or H, or in a film.", "series": "Quadrupole couplings: added H atoms in amorphous In–Ga–Zn oxide (In:Ga:Zn = 2:1:2)", "cell": {"name": "cell 4, site 146", "atoms_with_no_defect": "In28 Ga14 Zn28 O91", "side_Å": 12.72, "film's_density_g/cm³": 6.03}, "charge": "−1", "hydrogen_is": "H on metal", "atoms_within_4_Å_of_the_defect_or_described_below,_by_their_numbers_in_this_cell,_xyz_in_Å": "H 161: 0.00 0.00 0.00; Zn 45: -0.65 0.52 -1.35; Zn 42: 1.50 -0.85 0.29; O 121: 0.13 -2.28 0.76; O 83: 2.31 1.05 0.23; O 118: -1.81 2.01 -0.55; Ga 28: 1.33 1.90 1.53; O 85: 0.48 1.91 -2.22; O 146: -2.42 0.11 1.82; O 116: -1.49 -0.66 -2.65; O 81: 1.89 -2.31 -1.06; O 80: 0.70 0.92 2.99; Zn 68: 2.29 1.43 -1.85; Ga 40: -2.68 1.73 1.02; Ga 41: 0.22 -3.31 -0.90; Zn 62: -1.19 0.01 3.26; O 143: 0.27 3.33 1.06; Zn 53: -0.13 3.46 -0.89; O 90: 2.84 -1.41 1.69; Ga 34: -0.12 -2.96 2.38; Zn 56: 2.02 -0.69 3.35", "about_this_form": ["This form came from a search for H on metal, which usually isn't the lowest at this charge: in r²SCAN a hydroxyl beside a metal–metal bond is often lower."], "nuclei": [{"nucleus": "²H of atom 161", "is": "an H on metal", "neighbours_(and_how_many_O_each_metal_has)": "Zn at 1.59 Å (3 O), Zn at 1.75 Å (4 O); nearest O at 2.41 and 2.54 Å", "C_Q_MHz": {"r²SCAN": 0.077, "LAK": 0.079, "HSE06": 0.079}, "η": {"r²SCAN": 0.26, "LAK": 0.25, "HSE06": 0.27}}, {"nucleus": "¹⁷O of atom 85", "is": "the most changed O within 4 Å", "neighbours_(and_how_many_O_each_metal_has)": "Zn at 1.91 Å (4 O), Zn at 1.99 Å (3 O), In at 2.10 Å (6 O), Zn at 2.13 Å (5 O)", "from_the_defect_Å": 2.97, "in_the_perfect_film": "Zn at 1.95 Å (4 O), Zn at 1.98 Å (4 O), In at 2.06 Å (6 O), Zn at 2.10 Å (5 O)", "moved_from_there_Å": 0.16, "in_the_perfect_film_in_r²SCAN": {"C_Q_MHz": -2.04, "η": 0.82}, "C_Q_MHz": {"r²SCAN": -2.4, "LAK": -2.24, "HSE06": -2.59}, "η": {"r²SCAN": 0.6, "LAK": 0.59, "HSE06": 0.57}}, {"nucleus": "⁶⁷Zn of atom 45", "is": "the nearest metal to an H on metal", "neighbours": "O at 1.94, 1.99 and 2.05 Å; H at 1.59 Å; nearest metal Zn at 3.02 Å", "from_the_defect_Å": 1.59, "in_the_perfect_film": "O at 1.94, 1.97, 1.98 and 2.04 Å; nearest metal Zn at 2.94 Å", "moved_from_there_Å": 0.23, "in_the_perfect_film_in_r²SCAN": {"C_Q_MHz": -16.4, "η": 0.62}, "C_Q_MHz": {"r²SCAN": 18.9, "LAK": 19.3, "HSE06": 19.5}, "η": {"r²SCAN": 0.63, "LAK": 0.63, "HSE06": 0.67}}], "other_atoms_within_4_Å": {"columns": "the atom (and its neighbours), its distance from the defect in Å, C_Q in MHz in the perfect film in r²SCAN, the same here in r²SCAN, LAK and HSE06, and η here in r²SCAN", "rows": ["Zn 42 (4 O and 1 H, was 4 O) 1.75 22.0 21.3 21.9 21.9 0.27", "O 121 (Ga2Zn) 2.41 -4.54 -4.62 -4.45 -4.79 0.98", "O 83 (InGaZn2, was GaZn2) 2.54 4.88 -3.13 -3.04 -3.26 0.82", "O 118 (InGaZn2) 2.76 3.52 3.11 2.89 3.27 0.82", "Ga 28 (4 O) 2.78 -14.9 11.3 11.4 11.9 0.86", "O 146 (InGaZn) 3.03 4.74 4.88 4.48 5.09 0.28", "O 116 (InGaZn) 3.11 6.04 5.68 5.27 5.90 0.13", "O 81 (In2GaZn) 3.17 1.30 -1.82 -1.76 -1.90 0.33", "O 80 (InGaZn2) 3.21 1.87 2.41 2.28 2.56 0.73", "Zn 68 (4 O) 3.27 30.3 25.4 26.0 26.0 0.50", "Ga 40 (4 O) 3.35 -12.4 -12.1 -12.2 -12.6 0.99", "Ga 41 (5 O) 3.44 -20.2 -15.6 -15.7 -16.2 0.40", "Zn 62 (4 O) 3.47 22.0 22.1 22.4 22.5 0.23", "O 143 (GaZn3) 3.50 3.02 4.00 3.83 4.06 0.36", "Zn 53 (5 O) 3.58 -18.6 -22.4 -23.0 -23.1 0.56", "O 90 (In2Zn2, was InZn2) 3.60 4.16 3.28 3.03 3.44 0.91", "Ga 34 (4 O) 3.80 -21.2 -22.4 -22.5 -23.6 0.10", "Zn 56 (4 O) 3.97 -24.8 -19.5 -19.9 -20.6 0.60"]}, "run_times": ["r²SCAN ground state, with core levels and field gradients, in VASP, 2 runs (161 to 162 atoms): 710 to 863 s each on 16 vCPUs (Intel Xeon).", "LAK ground state, with core levels and field gradients, in VASP (162 atoms): 646 s on 16 vCPUs (Intel Xeon).", "HSE06 ground state, with core levels and field gradients, in VASP (162 atoms): 3,549 s on 16 vCPUs (AMD EPYC)."]}